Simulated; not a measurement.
{"formula": "FeCo10B3", "space_group": "Fm-3m", "property": "electric field gradients and quadrupole couplings", "method": {"name": "r²SCAN", "program": "dft", "known_error": "In our tests on 74 crystals, none a known magnet or with a U, 83 quadrupole couplings lay typically 10% from the measured ones, but small ones can be far off, and in four salts with nearly degenerate d orbitals Fe's Mössbauer splittings were mostly 1.6 to 3 times too large."}, "notes": ["The gradients are for atoms at rest. Vzz is the tensor's principal value of largest size. A coupling is the size of eQVzz/h, for the isotope's tabulated quadrupole moment Q (Stone, IAEA, INDC(NDS)-0833, 2021). A site's number counts its element's sites in the structure's order.", "The gradients are those of the magnetic state, whose order, uneven filling of the orbitals or slight distortion can give a site a gradient or an asymmetry that the structure's symmetry forbids. Where it makes a site's atoms differ, the largest is given. An NQR line leaves out the hyperfine field of that order, which would split it.", "The remaining notes are on the crystal's structure and ground state.", "r²SCAN puts the magnetic metals Cr, Fe and Co too low in energy beside many of their compounds, so one that has been made can seem unstable, most of all where that element is among its competing phases.", "r²SCAN can give a metal moments that are too large, or that the real one lacks, and can choose the wrong order."], "caution": "Some of these results are doubtful; see the notes after them.", "structure": {"cell": {"a": 10.345}, "sites": [["Fe", "8c", 0.25, 0.25, 0.25], ["Co", "32f", 0.3804, 0.3804, 0.3804], ["Co", "48h", 0, 0.1686, 0.1686], ["B", "24e", 0.2785, 0, 0]], "relaxed_in": "r²SCAN", "starting_structure": "a calculated one from the Alexandria database"}, "values": {"sites": {"Fe": {"Vzz_1e21_V_per_m2": 0.0}, "Co1": {"Vzz_1e21_V_per_m2": -0.63, "asymmetry": 0.0, "isotope": "59Co", "quadrupole_coupling_size_MHz": 6.36, "highest_NQR_line_MHz": 1.36}, "Co2": {"Vzz_1e21_V_per_m2": -5.82, "asymmetry": 0.42, "isotope": "59Co", "quadrupole_coupling_size_MHz": 59.1, "highest_NQR_line_MHz": 12.4}, "B": {"Vzz_1e21_V_per_m2": 0.18, "asymmetry": 0.0, "Vzz_axis": "along ⟨100⟩", "isotope": "11B", "quadrupole_coupling_size_MHz": 0.172, "highest_NQR_line_MHz": 0.086}}}, "ground_state": {"method": "r²SCAN", "program": "dft", "energy_above_hull_meV_per_atom": 71, "magnetic_order": "ferromagnetic"}, "notes_on_the_results": {"notes": ["Among the atoms of B, Vzz lies along 3 different directions.", "By Löwdin's projections, B's p orbital along the axis of Vzz holds 0.98 electrons, and the two across it 1.01 each on average. These counts move charge from anions to cations, so they compare only between sites with like neighbours, and to about 0.03 electron. In our tests an imbalance of under 0.2 electron followed the gradient poorly.", "At Co1 and Co2, a coarser mesh of k-points may change the gradient by up to a quarter, or by 0.04 × 10²¹ V/m² where it is small."]}, "run_times": {"this_property": ["r²SCAN single point with electric field gradients, 2 runs (28 atoms, spin-polarised): 36 s (6×6×6 k-mesh) and 45 s (7×7×7 k-mesh) on 16 vCPUs (AMD EPYC).", "r²SCAN single point (28 atoms, 7×7×7 k-mesh, spin-polarised): 49 s on 16 vCPUs (AMD EPYC).", "Together these used 35 vCPU-minutes."]}}